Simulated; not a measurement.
{"formula": "Mn(NH3)2Cl2", "space_group": "C2/m", "property": "magnetic ordering temperature, exchange couplings and magnons", "method": {"name": "r²SCAN+U+rVV10 (U = 1.7 eV on Mn) fit to collinear orders' energies, with a classical Monte Carlo", "program": "The DFT code and UppASD 6.0.2", "known_error": "On oxides and fluorides with a U it was mostly too low, and came within a quarter of the measured ordering temperature for 7 of 9 in our first test but only 1 of 11 in a second, where it gave 0.1 to 2 times the measured one, and it was far too high for a ferromagnetic iodide."}, "notes": ["The couplings are from the energies of collinear orders, with the relaxed crystal held. 18 runs were made, in cells of up to 44 atoms. The k-meshes have 60 to 120 points.", "The magnons are from linear spin-wave theory without anisotropy.", "The Curie–Weiss temperature is much rougher than an ordering temperature, and can have the wrong sign where couplings compete.", "A coupling's neighbours are the number of such pairs that an atom of its first site has, on average.", "With the same couplings, quantum spins S would have mean-field and Curie–Weiss temperatures (S + 1)/S times as large as these classical ones.", "With a U the couplings and magnons may still be too strong. Classical spins order too low, which can hide that in the temperature.", "The remaining notes are on the crystal's structure and ground state.", "In our tests on oxides of divalent Mn or Ni, the gap in r²SCAN with a U was mostly too narrow, by up to 1.8 eV.", "r²SCAN+U+rVV10 can choose the wrong magnetic order, or give one to a crystal that really has none."], "values": {"neel_temperature_K": 9.8, "mean_field_temperature_K": 15, "curie_weiss_temperature_K": -18, "model_keeps_the_order": true, "magnon_bandwidth_meV": 1.6, "fastest_magnon_speed_km_per_s": 0.82, "slowest_magnon_speed_km_per_s": 0.61, "mean_spins_with_what_they_induce_μB": {"Mn": 5.0}, "chief_couplings": [{"pair": "Mn–Mn", "distance_Å": 3.8, "neighbours": 2, "spins": "opposed", "J_meV": -1.34}, {"pair": "Mn–Mn", "distance_Å": 6.83, "neighbours": 4, "spins": "opposed", "J_meV": -0.24}, {"pair": "Mn–Mn", "distance_Å": 6.89, "neighbours": 4, "spins": "opposed", "J_meV": -0.15}, {"pair": "Mn–Mn", "distance_Å": 7.6, "neighbours": 2, "spins": "parallel", "J_meV": -0.18}]}, "measured": ["Measured on Mn(NH3)2Cl2 (Cmmm): Curie-Weiss temperature -1 K (Curie-Weiss fit above 1.8 K)."], "structure": {"cell": {"a": 8.111, "b": 8.037, "c": 3.802, "beta": 90.69}, "sites": [["Mn", "2a", 0, 0, 0], ["N", "4i", 0.2697, 0, 0.0086], ["H", "4i", 0.3206, 0, 0.7656], ["H", "8j", 0.1822, 0.3986, 0.8651], ["Cl", "4h", 0, 0.2213, 0.5]], "relaxed_in": "r²SCAN+U+rVV10 (U = 1.7 eV on Mn)", "starting_structure": "a calculated one from the Materials Project"}, "ground_state": {"method": "r²SCAN+U+rVV10", "program": "dft", "energy_above_hull_meV_per_atom": 0, "magnetic_order": "antiferromagnetic"}, "notes_on_the_results": {"notes": ["They are fitted to E = −Σ J e·e over pairs of unit vectors, so a positive J favours parallel spins. There are 5 couplings, out to 7.6 Å, which take in those of longer bonds. Of the couplings, 1 is too small to tell from none, and taken as none. The fit misses the energies by 0.03 meV per spin, where those energies span 4.3 meV per spin.", "All of one atom's couplings add up to: Mn +3.89 meV. In such a sum each counts as positive where it favours this order. In the model, parallel spins lie 4.2 meV per spin above this order, with the structure held.", "In the model this order is stable against every small turn, so no spiral, canting or other order lies lower.", "The remaining notes are on the crystal's structure and ground state.", "The crystal's relaxation began in space group C2 with 11 atoms in the primitive cell, and ended within 0.03 Å of the higher symmetry of space group C2/m."]}, "run_times": {"this_property": ["r²SCAN+U+rVV10 single point, 18 runs (spin-polarised): from 20 s to 2.0 min (both of those: 22 atoms, 108 k-points) on 4 vCPUs (Intel Xeon), summing to 17 min.", "UppASD, classical Heisenberg Monte Carlo temperature scan with the model's ground state and spin waves (2 spins and 12 couplings per cell, supercells of some thousands of spins): 17 s on 16 vCPUs (AMD EPYC).", "Together these used 72 vCPU-minutes."]}}